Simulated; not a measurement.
{"formula": "MgBeSe2", "space_group": "I-42d", "property": "point defect", "of": {"defect": "Li on Mg's site"}, "method": {"name": "HSE06 supercell at one k-point, with the atoms held where r²SCAN left them after a search in PBEsol, and corrected for its size", "program": "VASP 6.6.1, with our DFT code for the band gap and the permittivities, and pydefect 0.10.1 for the correction", "known_error": "Only two deep acceptors' levels were checked, which were 0.06 and 0.13 eV deeper than measured; it binds localised holes less deeply than our study in r²SCAN, by up to 2 eV in the widest gaps."}, "notes": ["Charges from +3 to −1 were calculated, in a supercell of 48 atoms whose images lie 10.4 Å apart. There, at one mean-value k-point, away from Γ, VASP relaxed 14 defect structures with PBEsol, and then, with r²SCAN, the best at each charge that the defect held. A relaxation stops, often at its first step in the second functional, once it is predicted to gain under 4 meV more in the first or 8 meV in the second, and that gain is counted. One that runs out of steps may have up to 50 meV left. The size correction (after Kumagai and Oba) uses a static permittivity of 7.5 to 7.7 by axis.", "This Li has no valence electron left to give once the defect's charge is −1, so at +1 the further holes are on the host's atoms. Only the nearest neighbours are listed, so longer bonds may be left out.", "The remaining notes are on the crystal's structure and ground state.", "The gap in r²SCAN is typically 20 to 30% too narrow, by our tests."], "caution": "Some of these results are doubtful; see the notes after them.", "values": {"host_band_gap_eV": 3.65, "stable_charges": null, "transition_levels": [{"charges": "+1/0", "above_valence_band_eV": null, "below_conduction_band_eV": null}, {"charges": "0/-1", "above_valence_band_eV": null, "below_conduction_band_eV": null}]}, "structure": {"cell": {"a": 5.644, "c": 10.715}, "sites": [["Mg", "4a", 0, 0, 0], ["Be", "4b", 0, 0, 0.5], ["Se", "8d", 0.2962, 0.25, 0.125]], "relaxed_in": "r²SCAN", "starting_structure": "a calculated one from the Alexandria database"}, "ground_state": {"method": "r²SCAN", "program": "our DFT code", "energy_above_hull_meV_per_atom": 44, "magnetic_order": "none"}, "notes_on_the_results": {"notes": ["VASP then ran HSE06 on three of the defect's structures and on the perfect cell, with the atoms held. Those are the states that were stable in r²SCAN or might become so, and the hybrid hasn't tested any other charge. The valence-band top is the perfect cell's highest level, moved by r²SCAN's step from its k-point to the true top, and the gap of 3.6 eV is HSE06's by our DFT code.", "As the Fermi level rises through the gap, the defect's charge seems to go from +1 to 0, then −1. (+1/0) isn't settled: at a charge of 0, the study in r²SCAN, with self-interaction taken out, traps its hole, and the hybrid binds it less than that study does, and by under 0.6 eV if at all, on a structure from that study. The charge of +1 may not be stable at all, since the state at a charge of 0 may lie lower. (0/−1) isn't settled: at a charge of 0, the study in r²SCAN, with self-interaction taken out, traps its hole, and the hybrid binds it less than that study does, and by under 0.6 eV if at all, on a structure from that study. Whatever that state's energy, the charges +1 and −1 cross 0.30 eV above the valence-band top and 3.35 eV below the conduction-band bottom, so the acceptor level is at least that deep.", "Counting from the valence-band top, the study from r²SCAN's energies, in the same gap, has (0/−1) at 0.78 eV. That study's energy at a charge of 0 isn't plain r²SCAN's, whose self-interaction tends to spread a carrier. The trapped hole's energy is taken from its orbital, as calculated in the same structure without that carrier.", "At a charge of −1, it has 4 Se at 2.52 Å, where Mg had 4 Se at 2.57 Å. At a charge of +1, it has 4 Se at 2.49 to 2.55 Å, where Mg had 4 Se at 2.57 Å, and one Mg atom has moved 0.8 Å towards the defect's site, and two Se have formed a bond of 2.43 Å.", "With self-interaction taken out, the study in r²SCAN traps a hole 0.78 eV from the valence-band top, at a charge of 0. Methods can differ by half an eV or more on such a carrier, even on one structure.", "These further numbers aren't settled. A state at a charge of 0 isn't counted, since a carrier is bound less than in r²SCAN with its self-interaction taken out. If it is counted, then by HSE06's own states, at +1, 0 and −1, (+1/0) lies 0.19 eV above the valence-band top, and (0/−1) lies 0.40 eV above the valence-band top. The energy of so spread a hole depends on the cell. At its one k-point, the perfect crystal's highest filled level lies 0.17 eV below the valence-band top, and the hole gains up to 0.13 eV by exchange with itself.", "No starting structure put a second hole into the first one's distortion, so a state with two may lie lower than any here, which would deepen its level or add one.", "HSE06 often makes so wide a gap too narrow, by a few tenths of an eV or, in the widest, by over 2 eV, so levels may lie further from one edge or both than is given, and one just inside the true gap may be missed."]}, "run_times": {"this_property": ["Our DFT code, r²SCAN single point (8 atoms, 75 k-points): 3 s on 4 vCPUs (Intel Xeon 6975P-C).", "Our DFT code, HSE06 single point with band energies (8 atoms, 32 k-points, bands at 1 k-point): 23 s on 16 vCPUs (AMD EPYC).", "Our DFT code, r²SCAN single point with band energies (8 atoms, 5×5×5 k-mesh, bands at 4 k-points): 10 s on 4 vCPUs (AMD EPYC).", "Our DFT code, r²SCAN DFPT Γ-point phonons, permittivity and Born charges with their ground state (8 atoms, 75 k-points, further k-points of its own for the field's response): 20 s on 16 vCPUs (AMD EPYC).", "pydefect, finite-size charge corrections, 20 runs: 2 to 3 s each on 4 vCPUs (AMD EPYC), summing to 54 s.", "Its runs, timed or not, include those on the perfect crystal, and the semilocal search for the defect's structures."]}}